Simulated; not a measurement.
{"formula": "TiS2", "space_group": "R-3m", "property": "point defect", "of": {"defect": "O on S's site"}, "method": {"name": "HSE06 supercell at one k-point, with the atoms held where r²SCAN+rVV10 left them after a search in PBEsol, and corrected for its size", "program": "VASP 6.6.1, with our DFT code for the band gap and the permittivities, and pydefect 0.10.1 for the correction", "known_error": "This sort of defect wasn't checked systematically, but donors' levels deeper than 0.1 eV were 0.3 eV from measured ones on average, and anion vacancies' 0.5 eV."}, "notes": ["Charges from +2 to −2 were calculated, in a supercell of 48 atoms whose images lie 10.1 Å apart. There, at one mean-value k-point, away from Γ, VASP relaxed 14 defect structures with PBEsol, and then, with r²SCAN+rVV10, the best at each charge that the defect held. A relaxation stops, often at its first step in the second functional, once it is predicted to gain under 4 meV more in the first or 8 meV in the second, and that gain is counted. One that runs out of steps may have up to 50 meV left. The size correction (after Kumagai and Oba) uses a static permittivity of 6 to 130 by axis.", "VASP then ran HSE06 on one of the defect's structures and on the perfect cell, with the atoms held. Those are the states that were stable in r²SCAN or might become so, and the hybrid hasn't tested any other charge. The valence-band top is the perfect cell's highest level, moved by r²SCAN's step from its k-point to the true top, and the gap of 0.7 eV is HSE06's by our DFT code.", "An electron that might trap itself beside it wasn't sought. Only the nearest neighbours are listed, so longer bonds may be left out."], "caution": "The crystal's structure or ground state is in some doubt; see the notes after the results.", "values": {"host_band_gap_eV": 0.66, "stable_charges": [0], "transition_levels": []}, "structure": {"cell": {"a": 3.41, "c": 18.91}, "sites": [["Ti", "3a", 0, 0, 0], ["S", "6c", 0, 0, 0.4076]], "relaxed_in": "r²SCAN+rVV10", "starting_structure": "a calculated one from the Materials Project"}, "ground_state": {"method": "r²SCAN+rVV10", "program": "our DFT code", "energy_above_hull_meV_per_atom": 27, "magnetic_order": "none"}, "notes_on_the_results": {"notes": ["The defect is neutral at every Fermi level, with no level found in the gap. No positive state was found to be stable in the gap. No negative state was found to be stable in the gap.", "Counting from the valence-band top, the study from r²SCAN+rVV10's energies, in the same gap, has no level in the gap.", "At a charge of 0, it has 3 Ti at 1.98 Å, where S had 3 Ti at 2.42 Å, and lies 0.7 Å off the site.", "The remaining notes are on the crystal's structure and ground state.", "The crystal's relaxation moved far from the starting structure.", "The crystal lies 27 meV per atom above another structure of this formula, one from the Materials Project in space group P-3m1.", "In r²SCAN+rVV10, a gap as narrow as this crystal's is often half the real one, or less."]}, "run_times": {"this_property": ["Our DFT code, r²SCAN single point, 2 runs (3 atoms): 5 s (196 k-points) and 6 s (722 k-points) on 4 vCPUs (AMD EPYC).", "Our DFT code, r²SCAN single point with band energies, 3 runs (3 atoms, 432 k-points): from 5 s (bands at 8 k-points) to 7 s (bands at 214 k-points) on 4 vCPUs (AMD EPYC), summing to 17 s.", "Our DFT code, HSE06 single point with band energies (3 atoms, 256 k-points, bands at 1 k-point): 15 s on 16 vCPUs (AMD EPYC).", "Our DFT code, HSE06 single point (3 atoms, 256 k-points): 9 s on 16 vCPUs (AMD EPYC).", "Our DFT code, r²SCAN DFPT Γ-point phonons, permittivity and Born charges with their ground state (3 atoms, 722 k-points, 3,136-point k-mesh for the density and further k-points of its own for the field's response): 26 s on 16 vCPUs (AMD EPYC).", "pydefect, finite-size charge corrections, 14 runs: 3 to 4 s each on 4 vCPUs (AMD EPYC), summing to 50 s.", "Its runs, timed or not, include those on the perfect crystal, and the semilocal search for the defect's structures."]}}